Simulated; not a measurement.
{"formula": "RbNaMnS3", "space_group": "P-1", "property": "magnetic ground state among collinear orders", "method": {"name": "r²SCAN+rVV10", "program": "dft", "known_error": "On metals of V to Ni other than oxides and halides in our tests, it told rightly whether a magnet has a net moment or is an antiferromagnet in 82 of 96, made strong magnets' net moments 14% too large on average, and gave moments to 13 of 22 that have no magnetic order. Its competing phases and elements may have used any of our builds. Put on one zero, their energies agreed within 0.13 meV per atom in nine of ten, but about one magnetic run in fifty ended in another state."}, "notes": ["The moments are spins alone, and a site's is that within a sphere whose radius is about 0.4 of its atom's shortest bond.", "A label such as S2 counts that element's sites, in the structure's order.", "The polarisation is averaged over about 0.1 eV.", "r²SCAN+rVV10 can give a metal moments that are too large, or that the real one lacks, and can choose the wrong order."], "caution": "Some of these results are doubtful; see the notes after them.", "structure": {"cell": {"a": 6.336, "b": 6.7, "c": 7.127, "alpha": 70.11, "beta": 85.04, "gamma": 80.83}, "sites": [["Rb", "2i", 0.2105, 0.1812, 0.0175], ["Na", "2i", 0.3243, 0.5152, 0.303], ["Mn", "2i", 0.2553, 0.9376, 0.5852], ["S", "2i", 0.0117, 0.7793, 0.4755], ["S", "2i", 0.3034, 0.6986, 0.8883], ["S", "2i", 0.4854, 0.1648, 0.618]], "relaxed_in": "r²SCAN+rVV10", "starting_structure": "a calculated one from the Alexandria database"}, "values": {"magnetic_order": "ferromagnetic", "kind_of_order_is_decided_in_this_method": false, "net_moment_μB_per_formula_unit": 3.0, "magnetisation_T": 0.25, "site_moments_μB": {"Mn": 2.98, "S2": -0.06, "S1": -0.12, "S3": -0.08}, "spin_polarisation_at_fermi_level_percent": 100, "whole_band_gap_of_the_insulating_spin_eV": 1.81, "list_of_orders": [{"order": "parallel spins", "energy_meV_per_magnetic_atom": 0}, {"order": "spins opposed in none of the Mn–Mn pairs at 3.36 Å, none at 3.43 Å, all at 6.62 Å and all at 6.73 Å", "energy_meV_per_magnetic_atom": 7.7}, {"order": "spins opposed in none of the Mn–Mn pairs at 3.36 Å, none at 3.43 Å, none at 6.62 Å and all at 6.73 Å", "energy_meV_per_magnetic_atom": 37}, {"order": "spins opposed in none of the Mn–Mn pairs at 3.36 Å, none at 3.43 Å, all at 6.62 Å and none at 6.73 Å", "energy_meV_per_magnetic_atom": 40}, {"order": "spins opposed in all of the Mn–Mn pairs at 3.36 Å, all at 3.43 Å, none at 6.62 Å and none at 6.73 Å", "energy_meV_per_magnetic_atom": 69}]}, "ground_state": {"method": "r²SCAN+rVV10", "program": "dft", "energy_above_hull_meV_per_atom": 74}, "notes_on_the_results": {"notes": ["By their coarse meshes of k-points, the list's energies can be several meV off.", "The crystal's relaxation began in space group Cmcm with 12 atoms in the primitive cell, and didn't keep that symmetry.", "The magnetic order is undecided, since the lowest states are too close to rank with confidence. One of them has opposed spins and no net moment, and the values are for another.", "This is the lowest state found from 27 collinear starts. The list's distances and energies, per Mn, are from rougher runs with fewer k-points, on one structure close to the final one. The list leaves out further states, from +57 up.", "Parallel spins gain 100 meV per Mn by a distortion that changes the crystal's symmetry, to which an opposed order led.", "It is a half-metal, with its gap in the minority spin.", "The ground state's bands, in r²SCAN+rVV10, touch or overlap only slightly, and that functional can close a real gap."]}}